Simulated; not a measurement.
{"formula": "Sr3Pt4Zn4", "space_group": "Immm", "property": "optical response and colour of a metal", "method": {"name": "r²SCAN", "program": "dft", "known_error": "In our tests on 21 metals, its reflectance near 633 nm missed the measured one by 4 percentage points in the median, but by 19 to 28 in copper, TiN and AuAl₂, and in an earlier test by 38 in VN."}, "notes": ["The spectrum is that of independent particles, without local fields or spin–orbit coupling. The free electrons' damping isn't calculated, but taken as 0.1 eV. The transitions between bands are smeared by 0.1 eV, and their lifetimes, which would smooth peaks and dips, are left out.", "A reflectance is a flat surface's at normal incidence, and the colour is that of its mirror reflection in daylight. They and ε are means over polarisations. The film is free-standing and has that mean ε, and the sunlight is AM1.5G. The sphere is far smaller than the wavelength, and a value for a range is a mean over photon energy.", "The lowest plasmon is taken as the first energy at which ε₁ rises through zero with an ε₂ under 2, or under 5 if that zero is sharp. The strongest peak of energy loss can lie far higher."], "structure": {"cell": {"a": 4.284, "b": 4.292, "c": 26.105}, "sites": [["Sr", "2a", 0, 0, 0], ["Sr", "4j", 0.5, 0, 0.3525], ["Pt", "4i", 0, 0, 0.449], ["Pt", "4j", 0.5, 0, 0.1964], ["Zn", "4i", 0, 0, 0.2501], ["Zn", "4j", 0.5, 0, 0.1]], "relaxed_in": "r²SCAN", "starting_structure": "a calculated one from the Alexandria database"}, "values": {"unscreened_plasma_energy_of_free_electrons_eV": 3.95, "least_unscreened_plasma_energy_over_polarisations_eV": 3.58, "polarisation_of_plasmon_and_onset": "along b", "lowest_plasmon_eV": 6.8, "interband_onset_eV": null, "reflectance_percent": {"450 nm": 47, "550 nm": 51, "633 nm": 54, "650 nm": 53}, "permittivity_at_633_nm": {"ε1": -3.3, "ε2": 16}, "interband_ε2": {"0.5 eV": 60, "0.75 eV": 34, "1 eV": 25, "1.25 eV": 20, "1.5 eV": 17, "2 eV": 16, "3 eV": 9.8, "5 eV": 3.9}, "plasmonic_quality_−ε1/ε2_at_633_nm": 0.2, "colour_CIELAB": {"L*": 77, "a*": 1, "b*": 4, "C*": 4}, "sunlight_absorbed_by_an_opaque_piece_percent": 43, "daylight_through_a_10_nm_film_percent": 33, "width_of_hyperbolic_range_eV": 0.0, "absorption_of_a_small_sphere_in_water_um2_per_um3": {"400 to 700 nm": 21, "700 to 1350 nm": 7.4}, "mean_interband_ε2_from_800_to_2500_nm": 29}, "ground_state": {"method": "r²SCAN", "program": "dft", "energy_above_hull_meV_per_atom": 12, "magnetic_order": "none"}, "notes_on_the_results": {"notes": ["The free electrons' plasma energy is 3.95 eV (3.6 along a, 4.6 along b and 3.6 along c). The plasmon is given for light polarised along b, where the crystal conducts best. With the transitions between bands, the lowest plasmon lies at 6.80 eV, where that polarisation's ε₁ rises through zero and ε₂, with the free electrons' part, is 1.4. By axis, the lowest plasmons are: none under 8 eV (a zero at 1.26 eV is too damped) along a, 6.80 eV along b and 6.65 eV along c.", "For light polarised along b, the ε₂ of the transitions between bands is already over 1 at 0.3 eV, the lowest energy that is looked at, so no onset is given. A clear window, in which it stays under 1 just above the plasmon, is looked for only where the plasmon lies under 5 eV.", "At 633 nm, by axis, ε is 1.3 + 12i along a, −1.4 + 18i along b and −9.8 + 19i along c. Depending on the polarisation, it reflects 44% along a, 54% along b and 65% along c, a contrast of 21 points.", "The absorption of a small sphere of it in water has no strong, clear peak between 0.5 and 5 eV, but rises to 128 μm² per μm³ by 5 eV. The sphere's plasmon needs ε₁ near −3.5 and a small ε₂.", "From 5.31 eV to 6.79 eV, ε₁ is negative for one polarisation and positive for another, and that is the widest of several such stretches. But to count as hyperbolic it has to be larger in size than ε₂ in both, and no such range is 0.05 eV wide. Within that stretch it comes nearest at 5.64 eV, where ε is 0.53 + 3.6i along a, −2.4 + 2.6i along b and −1.8 + 2.0i along c."]}, "run_times": {"this_property": ["r²SCAN single point with independent-particle optics (11 atoms, 240 k-points, 180 bands, k·p interpolation between the k-points): 3.7 min on 4 vCPUs (AMD EPYC)."]}}